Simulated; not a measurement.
{"formula": "TlAg2InTe4", "space_group": "I-4", "property": "Bader charges", "method": {"name": "r²SCAN+rVV10, with Bader's analysis of the density", "program": "our DFT code", "known_error": "In our tests on over 100 crystals, our DFT code's and VASP's mean charges of an element differed by 0.01 e in the median, and by about 0.3 e at most, in perchlorates, where our DFT code's match a calculation with all the electrons."}, "notes": ["A Bader charge is not an oxidation state: in a salt it's usually smaller, and in an alloy it also counts how the atoms share the space.", "Our own script averages the atoms' charges, and gives any maximum of the density on a bond between two like atoms of a non-metal or metalloid to those atoms.", "The values leave out spin–orbit coupling.", "The remaining notes are on the crystal's structure and ground state.", "r²SCAN+rVV10 puts Cu's and Ag's filled d levels too high, so such a compound's gap is typically 0.6 to 1.1 eV too narrow, and can close."], "values": {"mean_charges_e": {"Tl": 0.47, "Ag": 0.14, "In": 0.82, "Te": -0.39}, "mean_basin_volumes_Å3": {"Tl": 30.0, "Ag": 25.6, "In": 25.0, "Te": 41.4}}, "structure": {"cell": {"a": 6.491, "c": 12.912}, "sites": [["Tl", "2a", 0, 0, 0], ["Ag", "2b", 0, 0, 0.5], ["Ag", "2c", 0, 0.5, 0.25], ["In", "2d", 0, 0.5, 0.75], ["Te", "8g", 0.2402, 0.245, 0.3727]], "relaxed_in": "r²SCAN+rVV10", "starting_structure": "a calculated one from the Open Quantum Materials Database"}, "ground_state": {"method": "r²SCAN+rVV10", "program": "our DFT code", "energy_above_hull_meV_per_atom": 48, "magnetic_order": "none"}, "run_times": {"this_property": ["Our DFT code, r²SCAN+rVV10 single point with Bader charges (8 atoms, 432 k-points): 24 s on 16 vCPUs (Intel Xeon)."]}}